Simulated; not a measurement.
{"formula": "La3ReO6Cl3", "space_group": "P6_3/m", "property": "relaxed structure and formation energy", "method": {"name": "r²SCAN", "program": "dft", "known_error": "On oxides and halides in our tests, it missed measured formation enthalpies by 0.07 eV per atom and volumes by 1% on average. Its competing phases and elements may have used any of our builds. Put on one zero, their energies agreed within 0.13 meV per atom in nine of ten, but about one magnetic run in fifty ended in another state."}, "notes": ["A learned potential took the relaxation's first steps, and DFT finished it. No distortion of lower symmetry was looked for, except any that an order of spins or orbitals brings, so the crystal may be unstable against one.", "The values with spin–orbit coupling rest on a further run, with no atom moved and the spins started along c. All the others leave it out.", "The hull is built from a list of measured and predicted phases of these elements, in the same method. Most of those were relaxed by a learned potential and then loosely by DFT, which in a few left the potential's cell as it was.", "In our tests the cohesive energies of 22 transition metals missed by 0.4 eV per atom on average, and a compound carries its elements' errors in proportion.", "Our list of phases has no other structure of this formula, so none was compared.", "The relaxed crystal is itself among the listed phases, one from the Materials Project.", "Its gap is called direct or indirect in the zone of the magnetic cell, which is twice as large as the crystal's primitive cell and folds its bands.", "With spin–orbit coupling a gap in r²SCAN is usually too narrow, so it needn't be nearer the real one than the gap without.", "The magnetic orders were compared without spin–orbit coupling, which is strong on Re, and can change which is lowest.", "r²SCAN can choose the wrong magnetic order, or give one to a crystal that really has none."], "caution": "Some of these results are doubtful; see the notes after them.", "structure": {"cell": {"a": 9.449, "c": 5.44}, "sites": [["La", "6h", 0.4059, 0.0917, 0.25], ["Re", "2c", "1/3", "2/3", 0.25], ["O", "12i", 0.164, 0.5273, 0.0239], ["Cl", "6h", 0.047, 0.8055, 0.25]], "relaxed_in": "r²SCAN", "before_relaxation": {"source": "a calculated one from the Materials Project", "space_group": "P6_3/m", "cell": {"a": 9.479, "c": 5.46}, "sites": [["La", "6h", 0.405, 0.0914, 0.25], ["Re", "2c", "1/3", "2/3", 0.25], ["O", "12i", 0.1626, 0.5264, 0.0214], ["Cl", "6h", 0.0478, 0.8073, 0.25]]}}, "values": {"formation_energy_eV_per_atom": -2.995, "energy_above_hull_meV_per_atom": 0, "cohesive_energy_eV_per_atom": 6.09, "band_gap_eV": 1.14, "gap_is_direct": false, "least_direct_gap_eV": 1.19, "density_g_per_cm3": 6.36, "volume_Å3_per_atom": 16.18, "magnetic_order": "antiferromagnetic", "kind_of_order_is_decided_in_this_method": true, "net_moment_μB_per_formula_unit": 0.0, "formation_energy_with_spin_orbit_eV_per_atom": -2.99, "band_gap_with_spin_orbit_eV": 1.01, "dimensions_of_bonding": 3, "is_polar": false, "nearest_neighbours_Å": {"Re–O": 1.92, "La–O": 2.44, "La–Cl": 2.97}, "neighbours": {"La": "6 O (2 at 2.44, 2 at 2.56 and 2 at 2.68 Å) and 4 Cl (1 at 2.97, 2 at 3.05 and 1 at 3.11 Å)", "Re": "6 O at 1.92 Å [ReO₆ trigonal prism]", "O": "1 Re at 1.92 Å and 3 La (1 at 2.44, 1 at 2.56 and 1 at 2.68 Å)", "Cl": "4 La (1 at 2.97, 2 at 3.05 and 1 at 3.11 Å)"}, "shortest_distances_of_other_pairs_Å": {"La–Re": 3.61}, "lowest_mixture_of_other_formulas": [{"formula": "LaOCl", "space_group": "P4/nmm", "share_of_atoms": 0.692, "formation_energy_eV_per_atom": -3.51, "structure_is_from": "the Materials Project"}, {"formula": "ReO3", "space_group": "Pm-3m", "share_of_atoms": 0.308, "formation_energy_eV_per_atom": -1.765, "structure_is_from": "the Materials Project"}], "energy_above_that_mixture_meV_per_atom": -21}, "notes_on_the_results": {"notes": ["Through its 6 O and 4 Cl, La shares faces with 4 La, edges with 4 La and 3 Re, and corners with 4 La. Through its 6 O, Re shares edges with 9 La.", "The formation energy is relative to double hcp La, hcp Re, O₂ molecules and Cl₂ molecules.", "Its band edges weren't searched for again with spin–orbit coupling, so its gap with that may be too wide.", "Without a U, the gap in r²SCAN of a compound with moments on an open d shell can be several times too narrow."]}, "run_times": {"relaxation_and_ground_state": ["The learned potential PET-MAD, first guess at the structure, which DFT may not use (26 atoms): 14 s on 4 vCPUs (AMD EPYC).", "r²SCAN single point, 4 runs (26 atoms, 45 k-points): from 23 s (light settings) to 74 s (spin-polarised, light settings) on 4 vCPUs (Intel Xeon), summing to 3.3 min.", "r²SCAN single point, 8 runs (spin-polarised): from 14 s (26 atoms, 54 k-points, light settings) to 80 s (52 atoms, 40 k-points, light settings) on 16 vCPUs (Intel Xeon), summing to 4.8 min.", "r²SCAN relaxation (26 atoms, 54 k-points, spin-polarised, 6 steps): 53 s on 16 vCPUs (Intel Xeon).", "r²SCAN single point with band energies, 4 runs (52 atoms, spin-polarised): from 39 s (18 k-points, bands at 10 k-points) to 2.9 min (4×4×4 k-mesh, bands at 35 k-points) on 16 vCPUs, summing to 6.8 min.", "r²SCAN+SOC single point with band energies (52 atoms, 18 k-points, bands at 10 k-points): 2.9 min on 16 vCPUs (Intel Xeon).", "Together these used 4.3 vCPU-hours."]}}